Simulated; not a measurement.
{"formula": "LiLaOS", "space_group": "P4/nmm", "property": "Bader charges", "method": {"name": "r²SCAN, with Bader's analysis of the density", "program": "our DFT code", "known_error": "In our tests on over 100 crystals, our DFT code's and VASP's mean charges of an element differed by 0.01 e in the median, and by about 0.3 e at most, in perchlorates, where our DFT code's match a calculation with all the electrons."}, "notes": ["A Bader charge is not an oxidation state: in a salt it's usually smaller, and in an alloy it also counts how the atoms share the space.", "Our own script averages the atoms' charges, and gives any maximum of the density on a bond between two like atoms of a non-metal or metalloid to those atoms.", "The remaining notes are on the crystal's structure and ground state.", "The gap in r²SCAN is typically 20 to 30% too narrow, by our tests."], "values": {"mean_charges_e": {"Li": 0.87, "La": 2.07, "O": -1.34, "S": -1.6}, "mean_basin_volumes_Å3": {"Li": 3.4, "La": 19.8, "O": 13.1, "S": 34.2}}, "structure": {"origin_choice": 2, "cell": {"a": 4.015, "c": 8.755}, "sites": [["Li", "2a", 0.75, 0.25, 0], ["La", "2c", 0.25, 0.25, 0.3573], ["O", "2b", 0.75, 0.25, 0.5], ["S", "2c", 0.25, 0.25, 0.8392]], "relaxed_in": "r²SCAN", "starting_structure": "a calculated one from the Materials Project"}, "ground_state": {"method": "r²SCAN", "program": "our DFT code", "energy_above_hull_meV_per_atom": 0, "magnetic_order": "none"}, "run_times": {"this_property": ["Our DFT code, r²SCAN single point with Bader charges (8 atoms, 294 k-points): 11 s on 4 vCPUs (Intel Xeon)."]}}